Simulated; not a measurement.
{"formula": "Mn2Fe2Ru", "space_group": "C2/m", "property": "plasma frequency and Fermi velocity", "method": {"name": "r²SCAN", "program": "The DFT code and BoltzTraP2 26.3.1", "known_error": "In our tests on 28 metals, its plasma frequencies missed the measured ones by 13% in the median and were mostly too high, most of all in the magnets Fe and FeSn, at 1.7 and 2.6 times the measured."}, "notes": ["BoltzTraP2 interpolated the bands from 1667 irreducible k-points. The sums over the Fermi surface are at 300 K, without spin–orbit coupling. The plasma frequency is Drude's, unscreened. All electrons are taken to have one mean free path λ, which isn't calculated. Correlations that make electrons heavier are left out.", "These are the figures of the magnetic order that is given, and can change much with that order.", "The remaining notes are on the crystal's structure and ground state.", "r²SCAN puts the magnetic metals Cr, Fe and Co too low in energy beside many of their compounds, so one that has been made can seem unstable, most of all where that element is among its competing phases.", "r²SCAN can give a metal moments that are too large, or that the real one lacks, and can choose the wrong order.", "r²SCAN's large moments on Mn made several metals' volumes over 5% too large in our tests."], "caution": "The crystal's structure or ground state is in some doubt; see the notes after the results.", "structure": {"cell": {"a": 14.704, "b": 3.061, "c": 5.826, "beta": 101.09}, "sites": [["Mn", "4i", -0.0045, 0, 0.2527], ["Mn", "4i", 0.2006, 0, 0.8498], ["Fe", "4i", 0.1998, 0, 0.3648], ["Fe", "4i", 0.3945, 0, 0.4622], ["Ru", "4i", 0.397, 0, 0.9393]], "relaxed_in": "r²SCAN", "starting_structure": "a calculated one from the Alexandria database"}, "values": {"plasma_frequency_eV": 2.29, "rms_fermi_velocity_1e5_m_per_s": 2.01, "resistivity_times_mean_free_path_1e-16_ohm_m2": 22.8, "lowest_plasma_frequency_eV": 1.87, "highest_plasma_frequency_eV": 2.54, "resistivity_times_mean_free_path_along_best_axis_1e-16_ohm_m2": 17.9, "resistivity_times_mean_free_path_along_worst_axis_1e-16_ohm_m2": 33.8}, "ground_state": {"method": "r²SCAN", "program": "dft", "energy_above_hull_meV_per_atom": 89, "magnetic_order": "antiferromagnetic"}, "notes_on_the_results": {"notes": ["The plasma frequency is 2.54 eV at 23° from [10−1], 2.39 along b and 1.87 at 25° from [101], with a root mean square of 2.29. On their own k-mesh, these sums have 0.64 states per eV and atom at the Fermi level.", "The resistivity times λ is 17.9 × 10⁻¹⁶ Ω m² along b, 21.6 at 24° from [10−1] and 33.8 at 23° from [101], with a harmonic mean of 22.8.", "The remaining notes are on the crystal's structure and ground state.", "The crystal's relaxation moved far from the starting structure."]}, "run_times": {"this_property": ["r²SCAN single point with band energies, 17 runs (20 atoms, 400 k-points, spin-polarised): from 81 s (bands at 160 k-points) to 3.1 min (bands at 278 k-points) on 16 vCPUs (Intel Xeon), summing to 37 min.", "BoltzTraP2, band interpolation and Boltzmann transport, 4 runs (20 atoms): from 4 s (22 bands, 88 irreducible k-points) to 17 s (24 bands, 1,667 irreducible k-points) on 4 vCPUs (AMD EPYC), summing to 32 s.", "Together these used 9.8 vCPU-hours."]}}